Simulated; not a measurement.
{"formula": "CoRh2O4", "space_group": "Fd-3m", "property": "vacancy", "of": {"defect": "Co vacancy", "charge": 0}, "method": {"name": "r²SCAN+U (U = 2.3 eV on Co) supercell, relaxed in a fixed cell", "program": "dft", "known_error": ""}, "notes": ["It is in an antiferromagnetic supercell of 84 atoms that repeats every 10.4 Å.", "With a U, the energy of elemental Co has a shift that is fitted to measured formation enthalpies.", "In the compound the chemical potential of Co is at most its element's, and wherever it is lower, the vacancy costs less by as much.", "Only the neutral defect was calculated, though in a crystal with a gap a charged one may cost less.", "The remaining notes are on the crystal's structure and ground state.", "In our tests on oxides, the gap in r²SCAN with a U missed measured ones by 0.5 eV on average, and was about as often too wide as too narrow.", "r²SCAN+U can choose the wrong magnetic order, or give one to a crystal that really has none."], "caution": "Some of these results are doubtful; see the notes after them.", "values": {"formation_energy_with_its_atom_put_in_its_element_eV": 2.66, "element_as": "Co's fitted energy", "change_of_net_moment_muB": 5.0}, "structure": {"origin_choice": 2, "cell": {"a": 8.528}, "sites": [["Co", "8a", 0.125, 0.125, 0.125], ["Rh", "16d", 0.5, 0.5, 0.5], ["O", "32e", 0.26, 0.26, 0.26]], "relaxed_in": "r²SCAN+U (U = 2.3 eV on Co)", "starting_structure": "a calculated one from the Materials Project"}, "ground_state": {"method": "r²SCAN+U", "program": "dft", "energy_above_hull_meV_per_atom": 0, "magnetic_order": "antiferromagnetic"}, "notes_on_the_results": {"notes": ["Relaxing moves the nearest atoms: 4 O by 0.15 Å outwards.", "The crystal's gap in r²SCAN+U is 1.28 eV, and the vacancy leaves 2.0 empty states about 0.3 eV above the valence band. Its filled levels lie up to about 0.3 eV above the valence band.", "If Co's charge in the crystal is +2, as was assumed, its vacancy leaves two holes. A U can hold them on single atoms, so relaxations were started with them on chosen atoms, and with none chosen. In the lowest, no single atom with a U takes up much of them. Every start ended in that state. No start put a lone hole on a single anion. Other placements may be lower.", "A learned potential (PET-OMat) gave DFT its first guess, and found no other low minimum by pushing the atoms around this vacancy. A further starting structure for DFT had a new bond between two of the vacancy's anions. That gave no clearly lower form."]}, "run_times": {"this_property": ["The learned potential PET-OMat, relaxations of a supercell with a vacancy (83 atoms, 1 defect position): 56 s on 16 vCPUs (AMD EPYC).", "r²SCAN+U relaxation in a fixed cell, 7 runs (6 k-points, spin-polarised): from 74 s (83 atoms, 4 steps) to 6.8 min (83 atoms, 13 steps) on 16 vCPUs (Intel Xeon), summing to 21 min.", "r²SCAN+U single point, 2 runs (14 atoms, spin-polarised): 20 s (36 k-points) and 53 s (162 k-points) on 4 vCPUs (Intel Xeon).", "r²SCAN+U single point (83 atoms, 3×3×3 k-mesh, spin-polarised): 3.6 min on 16 vCPUs (Intel Xeon).", "Together these used 6.8 vCPU-hours.", "Its runs, timed or not, include those on the perfect crystal, but not any shared ones behind its element's energy."]}}